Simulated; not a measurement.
{"material": "amorphous SiO₂/largely crystalline HfO₂ with an oxide layer of 50% Gd and 50% Nb", "family": "dipole layers between amorphous silica and largely crystalline hafnia", "design": {"dopant": "Nb", "codopant": "Gd", "share": 50}, "added_cations_1e14_per_cm2": {"Gd": 3.63, "Nb": 3.63}, "method": "Learned potentials made this structure. NEP89 quenched the two films, and PET-MAD relaxed them, and then, with every mass set to 25 u, melted the middle of the stack at 5000 K, held it at 3200 K for 4.5 ps, cooled it to 1400 K in 9 ps and then to 100 K, and relaxed it. r²SCAN in VASP at 420 eV (PAW, Γ point, dipole correction) then relaxed it for up to 12 steps, towards 0.12 eV/Å. Atoms tagged 0 stayed where the potentials put them, and those tagged 2 moved as one body. A threshold shift is the vacuum step of a blank, which is the same stack with a layer of HfO₂, less this stack's. The learned potential is poor for open 4f shells, so it melted Y in place of Gd, and only the DFT relaxation tells the two apart. There Gd is trivalent, with its 4f electrons held in the core, so their levels are left out of the gap. Our DFT code has no PAW file of Eu, Gd or Yb with 4f in the core, so VASP calculated these cells. The undoped ones are our DFT code's.", "check_against_measurements": "This method missed its check: for six elements, differences between mean shifts were 0.32 V off, where 0.25 was allowed and predicting no change gives 0.44. That supports a large change's direction, and not its size. The other quantities are unchecked. Measured with Gd alone, in other stacks: about −0.35 V from a cap of unknown dose, though +0.11 V without the gate's silicon overlayer (Caraveo-Frescas et al., Applied Physics Letters, 2012). No measured shift was compared for Nb.", "limits": "There is no silicon channel, gate metal or fixed charge, and the layer was put at the interface by hand. The potentials have no explicit long-range electrostatics. PET-MAD's energies favour large dipoles more than r²SCAN's do, so it probably exaggerates differences between layers. The slab's free faces can set its gap. The melt's height is fixed by an assumed volume for each oxide, which the added thickness mostly repeats.", "note": "This is one small glass. Its step scatters from glass to glass by 0.6 to 1.2 V, depending on the layer, so only the mean of many is a prediction. A state's shares are of its weight inside VASP's PAW spheres, and another division would give other shares.", "zero_of_the_shifts": "The blank only adds HfO₂ to HfO₂, which should shift nothing, yet its vacuum step lies 0.26 ± 0.05 V from that of the stack with no layer, for an unknown cause. So the zero of these shifts is unsure by about that much, and those from the blank were mostly more negative than the measured ones. This layer's mean shift is negative from the blank and positive from the stack with no layer, so the calculation doesn't show which way it moves a threshold.", "threshold_shift_of_all_cells_V": {"mean": -0.213, "standard_error": 0.074, "cells": 127, "mean_from_the_stack_with_no_layer": 0.05}, "r2SCAN": {"vacuum_step_hafnia_less_silica_eV": -1.199, "slab_gap_eV": 2.901, "highest_filled_state_shares": {"Si": 0.0, "O": 0.85, "Hf": 0.0, "Nb": 0.01, "Gd": 0.15}, "lowest_empty_state_shares": {"Si": 0.0, "O": 0.12, "Hf": 0.05, "Nb": 0.81, "Gd": 0.02}, "threshold_shift_V": -0.068, "largest_force_left_eV_per_angstrom": 0.341, "dopants": {"Gd": {"effective_coordination_number": 4.65, "oxygen_bond_angstrom": 2.237, "share_of_its_oxygens_on_Si": 0.53, "share_of_its_oxygens_on_Hf": 0.06}, "Nb": {"effective_coordination_number": 4.17, "oxygen_bond_angstrom": 1.91, "share_of_its_oxygens_on_Si": 0.18, "share_of_its_oxygens_on_Hf": 0.41}}, "Si_O_Si_bridges": 43, "oxygens_on_one_Si": 10, "O_O_bonds": 0}, "structure_from_the_learned_potentials": {"cell_angstrom": [10.5, 10.5, 30.0], "elements": "Si O Si O O O O O O Si O O Si O O O Si O O O Si O O O Si O O O O O Si O Si Si Si Si Si Si O O O O O Si Si O O O Si O O Si O Si Si O O Si O Si O O O O Si O O O O O Si O O O O Hf O O O O Hf O O Hf O Hf Hf O O O O O Hf O Hf O Hf O Hf Hf Hf O Hf O Hf O Hf O Hf O O Hf O O Hf O Hf O O O O O O Hf Hf Hf Hf O O O O Hf O O O O O O O O O Hf O O O O O O O O Nb O O O O O Gd O Gd Nb O O O Gd Nb Nb O Gd", "tags": "110101100111101110000000111110101111000111001001001010011001101110010001122221121222121211112112111212122211222112112211121112211222222211112212111111111111111111111111", "positions_angstrom": [[7.731, 2.018, 12.325], [8.603, 2.499, 13.576], [9.562, 9.841, 6.771], [9.517, 6.479, 13.064], [8.583, 8.67, 6.163], [0.278, 3.593, 12.517], [2.098, 5.301, 12.218], [3.155, 3.699, 8.327], [9.185, 4.072, 6.067], [3.61, 5.682, 11.73], [1.634, 10.065, 10.387], [0.785, 8.113, 11.969], [7.909, 7.953, 9.95], [2.905, 9.26, 8.059], [3.929, 8.779, 10.337], [5.645, 3.246, 10.191], [2.508, 8.958, 9.569], [1.441, 1.63, 7.762], [7.373, 2.01, 6.246], [2.531, 6.176, 7.776], [7.741, 3.559, 6.698], [5.068, 5.57, 8.056], [2.299, 7.861, 5.836], [6.284, 1.317, 8.518], [1.305, 9.732, 11.961], [1.381, 3.334, 10.109], [9.535, 7.982, 9.911], [4.619, 4.574, 12.247], [7.437, 0.464, 12.618], [8.574, 0.166, 7.788], [6.986, 9.512, 12.198], [7.752, 3.458, 8.353], [4.063, 8.685, 11.938], [6.912, 2.554, 9.444], [5.064, 3.104, 11.724], [3.751, 8.139, 15.677], [7.122, 0.737, 7.261], [2.515, 6.272, 6.159], [0.587, 4.054, 7.782], [2.859, 9.582, 12.618], [4.052, 1.935, 11.991], [3.562, 5.676, 10.137], [2.121, 0.061, 5.858], [1.067, 1.28, 6.193], [8.024, 6.826, 12.67], [4.037, 5.784, 5.682], [10.129, 0.573, 5.859], [1.613, 7.618, 9.632], [3.575, 5.255, 8.611], [0.416, 9.106, 7.283], [6.364, 2.861, 12.72], [7.108, 8.424, 6.862], [7.011, 5.975, 13.615], [5.492, 5.781, 6.496], [1.964, 9.177, 6.733], [7.271, 9.29, 10.621], [5.37, 9.435, 12.501], [1.657, 3.068, 8.498], [7.347, 8.009, 8.422], [0.925, 4.358, 11.323], [7.596, 6.749, 11.045], [6.373, 9.893, 6.703], [3.98, 7.126, 12.33], [0.185, 5.674, 10.645], [0.34, 7.28, 10.557], [0.985, 2.749, 5.484], [1.237, 5.369, 5.611], [7.932, 2.196, 10.702], [6.233, 7.219, 6.23], [6.572, 4.59, 6.17], [0.334, 4.105, 6.181], [7.737, 8.401, 13.072], [3.766, 7.517, 17.134], [2.238, 8.165, 22.695], [0.475, 3.232, 24.51], [3.987, 7.051, 22.982], [5.732, 5.645, 22.496], [0.406, 1.54, 20.898], [4.078, 1.508, 20.693], [7.491, 0.425, 24.447], [5.772, 0.009, 20.333], [3.983, 3.236, 24.509], [0.481, 0.423, 24.453], [3.98, 1.8, 22.984], [9.466, 4.201, 18.586], [0.487, 7.049, 22.989], [9.216, 5.525, 20.369], [7.478, 3.234, 24.506], [7.495, 6.766, 20.769], [0.4, 6.836, 20.863], [7.866, 2.295, 16.984], [9.238, 6.913, 18.826], [9.229, 4.384, 24.084], [6.281, 1.09, 18.702], [5.717, 5.264, 20.396], [2.225, 0.388, 22.499], [9.218, 0.135, 20.39], [2.158, 3.998, 18.806], [7.456, 2.748, 19.034], [2.229, 4.383, 24.084], [2.25, 0.08, 20.371], [5.73, 2.916, 22.689], [0.48, 8.086, 19.191], [3.979, 5.675, 24.45], [0.477, 1.798, 22.982], [3.993, 8.484, 24.51], [7.275, 7.854, 18.828], [0.286, 6.234, 16.014], [5.732, 4.385, 24.078], [7.486, 8.484, 24.508], [5.737, 8.168, 22.687], [3.854, 7.951, 19.061], [0.433, 4.28, 20.706], [9.23, 5.644, 22.503], [2.216, 5.404, 20.407], [5.677, 3.721, 18.874], [9.24, 9.636, 24.079], [9.24, 8.166, 22.695], [3.901, 6.76, 20.825], [5.686, 1.378, 15.279], [7.536, 9.424, 20.29], [0.491, 8.481, 24.516], [2.061, 1.519, 18.998], [3.798, 2.785, 19.1], [0.524, 2.836, 19.322], [7.482, 1.8, 22.978], [5.74, 9.633, 24.079], [9.466, 9.571, 18.427], [4.004, 9.481, 20.57], [5.734, 0.392, 22.496], [7.478, 5.677, 24.456], [7.486, 7.051, 22.983], [3.983, 0.425, 24.452], [2.228, 2.912, 22.698], [9.235, 0.391, 22.492], [2.223, 5.64, 22.5], [0.412, 9.493, 20.648], [2.167, 9.237, 18.828], [5.543, 9.216, 18.554], [7.586, 4.252, 20.445], [0.481, 5.673, 24.461], [2.238, 9.634, 24.084], [7.53, 1.524, 20.813], [9.229, 2.918, 22.69], [9.925, 0.57, 15.753], [5.659, 6.654, 18.983], [9.35, 1.564, 18.873], [2.445, 7.891, 14.8], [5.602, 4.787, 15.773], [4.174, 9.765, 15.837], [6.432, 6.343, 15.434], [2.028, 6.752, 18.956], [2.349, 1.808, 14.595], [4.205, 1.63, 17.468], [7.22, 7.278, 16.877], [0.415, 0.231, 12.738], [0.349, 2.005, 14.066], [3.931, 4.253, 20.614], [7.03, 3.173, 15.059], [9.785, 4.858, 16.676], [5.075, 7.533, 14.911], [7.28, 10.124, 16.604], [0.048, 3.413, 15.991], [0.949, 6.624, 13.944], [5.405, 0.388, 16.849], [8.826, 0.5, 17.109], [8.174, 4.96, 15.802], [3.9, 0.844, 13.877]]}, "structure_after_r2SCAN": {"cell_angstrom": [10.5, 10.5, 30.0], "elements": "Si O Si O O O O O O Si O O Si O O O Si O O O Si O O O Si O O O O O Si O Si Si Si Si Si Si O O O O O Si Si O O O Si O O Si O Si Si O O Si O Si O O O O Si O O O O O Si O O O O Hf O O O O Hf O O Hf O Hf Hf O O O O O Hf O Hf O Hf O Hf Hf Hf O Hf O Hf O Hf O Hf O O Hf O O Hf O Hf O O O O O O Hf Hf Hf Hf O O O O Hf O O O O O O O O O Hf O O O O O O O O Nb O O O O O Gd O Gd Nb O O O Gd Nb Nb O Gd", "tags": "110101100111101110000000111110101111000111001001001010011001101110010001122221121222121211112112111212122211222112112211121112211222222211112212111111111111111111111111", "positions_angstrom": [[7.552, 1.914, 12.279], [8.316, 2.614, 13.486], [9.562, 9.841, 6.771], [9.234, 6.313, 12.975], [8.583, 8.67, 6.163], [0.16, 3.707, 12.584], [2.087, 5.216, 12.16], [3.155, 3.699, 8.327], [9.185, 4.072, 6.067], [3.599, 5.614, 11.72], [1.557, 9.963, 10.423], [0.626, 7.988, 11.953], [7.854, 7.922, 9.943], [2.905, 9.26, 8.059], [3.887, 8.726, 10.312], [5.581, 3.248, 10.105], [2.459, 8.912, 9.558], [1.441, 1.63, 7.762], [7.373, 2.01, 6.246], [2.531, 6.176, 7.776], [7.741, 3.559, 6.698], [5.068, 5.57, 8.056], [2.299, 7.861, 5.836], [6.284, 1.317, 8.518], [1.215, 9.553, 11.989], [1.33, 3.277, 10.111], [9.469, 7.879, 9.878], [4.578, 4.453, 12.204], [7.546, 0.353, 12.663], [8.574, 0.166, 7.788], [6.925, 9.464, 12.216], [7.752, 3.458, 8.353], [4.042, 8.613, 11.909], [6.877, 2.561, 9.414], [4.855, 2.993, 11.549], [3.247, 7.946, 15.453], [7.122, 0.737, 7.261], [2.515, 6.272, 6.159], [0.587, 4.054, 7.782], [2.778, 9.394, 12.609], [3.669, 1.973, 11.667], [3.56, 5.653, 10.129], [2.121, 0.061, 5.858], [1.067, 1.28, 6.193], [7.758, 6.709, 12.599], [4.037, 5.784, 5.682], [10.129, 0.573, 5.859], [1.561, 7.566, 9.604], [3.575, 5.255, 8.611], [0.416, 9.106, 7.283], [6.016, 2.439, 12.587], [7.108, 8.424, 6.862], [6.698, 5.824, 13.457], [5.492, 5.781, 6.496], [1.964, 9.177, 6.733], [7.274, 9.264, 10.65], [5.297, 9.49, 12.428], [1.657, 3.068, 8.498], [7.347, 8.009, 8.422], [0.887, 4.304, 11.313], [7.416, 6.708, 10.967], [6.373, 9.893, 6.703], [4.07, 7.048, 12.265], [0.145, 5.6, 10.613], [0.282, 7.203, 10.518], [0.985, 2.749, 5.484], [1.237, 5.369, 5.611], [7.833, 2.14, 10.687], [6.233, 7.219, 6.23], [6.572, 4.59, 6.17], [0.334, 4.105, 6.181], [7.502, 8.262, 13.102], [3.21, 7.296, 16.905], [1.59, 7.76, 22.455], [-0.173, 2.827, 24.27], [3.339, 6.646, 22.742], [5.085, 5.24, 22.256], [-0.232, 1.145, 20.676], [3.451, 1.143, 20.464], [6.844, 0.02, 24.207], [5.144, -0.33, 20.096], [3.335, 2.831, 24.268], [-0.166, 0.018, 24.213], [3.333, 1.396, 22.744], [8.783, 3.773, 18.494], [-0.161, 6.644, 22.748], [8.585, 5.12, 20.175], [6.831, 2.829, 24.266], [6.896, 6.399, 20.548], [-0.233, 6.461, 20.614], [7.304, 2.02, 16.815], [8.663, 6.416, 18.551], [8.582, 3.979, 23.843], [5.76, 0.702, 18.454], [5.068, 4.889, 20.17], [1.578, -0.017, 22.258], [8.584, -0.261, 20.178], [1.49, 3.651, 18.608], [6.85, 2.4, 18.865], [1.581, 3.978, 23.844], [1.601, -0.305, 20.132], [5.083, 2.511, 22.448], [-0.14, 7.692, 18.923], [3.332, 5.27, 24.21], [-0.171, 1.393, 22.741], [3.346, 8.079, 24.27], [6.66, 7.521, 18.709], [-0.19, 6.198, 16.087], [5.084, 3.98, 23.838], [6.839, 8.079, 24.268], [5.09, 7.763, 22.447], [3.244, 7.604, 18.844], [-0.19, 3.902, 20.516], [8.582, 5.239, 22.263], [1.573, 5.05, 20.181], [5.047, 3.328, 18.706], [8.592, 9.232, 23.839], [8.593, 7.761, 22.455], [3.264, 6.39, 20.601], [5.136, 1.27, 15.103], [6.898, 9.07, 20.157], [-0.156, 8.076, 24.276], [1.423, 1.166, 18.801], [3.129, 2.446, 18.908], [-0.118, 2.467, 19.133], [6.835, 1.395, 22.737], [5.092, 9.228, 23.838], [8.753, 9.148, 18.22], [3.367, 9.13, 20.308], [5.087, -0.014, 22.256], [6.83, 5.272, 24.215], [6.839, 6.646, 22.743], [3.336, 0.02, 24.212], [1.58, 2.507, 22.458], [8.588, -0.014, 22.252], [1.576, 5.235, 22.26], [-0.235, 9.104, 20.377], [1.524, 8.871, 18.597], [4.982, 8.848, 18.399], [6.924, 3.9, 20.264], [-0.167, 5.268, 24.22], [1.591, 9.229, 23.844], [6.882, 1.163, 20.598], [8.581, 2.514, 22.45], [9.494, 0.396, 15.632], [5.048, 6.295, 18.777], [8.726, 1.172, 18.692], [1.992, 7.577, 14.552], [5.117, 4.644, 15.554], [3.558, 9.582, 15.604], [6.004, 6.207, 15.256], [1.431, 6.392, 18.726], [2.075, 2.104, 14.48], [3.597, 1.319, 17.318], [6.727, 7.121, 16.752], [0.448, 0.146, 12.79], [0.037, 1.946, 14.066], [3.279, 3.902, 20.391], [6.578, 3.017, 14.945], [9.283, 4.8, 16.715], [4.654, 7.442, 14.761], [6.702, 9.871, 16.204], [-0.392, 3.345, 16.005], [0.588, 6.095, 13.943], [4.856, 0.15, 16.605], [8.248, 0.174, 16.892], [7.71, 4.824, 15.735], [3.453, 0.927, 13.615]]}, "run_times": ["melt and quench of 2 cells with the learned potential PET-MAD, 64 runs (168 atoms): 2,176 to 6,065 s each on 4 vCPUs (AMD EPYC, Intel Xeon).", "r²SCAN relaxation in VASP, 128 runs (168 atoms): 936 to 8,833 s each on 16 vCPUs (AMD EPYC, Intel Xeon).", "HSE06 single point in VASP, 4 runs (168 atoms): 1,689 to 2,091 s each on 16 vCPUs (AMD EPYC)."]}